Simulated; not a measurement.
{"fragment": "H2", "formula": "H2", "covered_by": "I*, 6 in the cell, or 5.9 a nm²", "face": "Ru(0001)", "about": "Part of a network of reactions for the thermal atomic layer deposition of Ru on itself. The slab was cut from the crystal at rev-vdW-DF2's lattice (a = 2.711, c = 4.276 Å), and is 6.4 Å thick, with its lowest 50% of atoms held. In rev-vdW-DF2's tests of this slab with Cl, CO and an adatom, a finer k-mesh than the energies' moved an energy of adsorption by up to 0.01 eV (0.5%), a wider cell (where the site was the same) by 0.01 eV (0.6%), and more held layers by 0.07 eV (3.3%), where the percentages are of those energies' mean size.", "method": "Plane-wave PAW DFT in our DFT code. rev-vdW-DF2 made the structures and vibrations, from starts that learned potentials proposed, and r²SCAN+rVV10, optB88-vdW and RPBE are single points on those structures. optB88-vdW is close kin to rev-vdW-DF2, so their agreement shows little. RPBE has no dispersion, so it binds large fragments too weakly, to the slab and to each other. A star marks what is adsorbed. Energies are electronic, with no zero-point energy unless they say so. PET-MAD ran with D3 dispersion. The slab is Ru64, with its lowest 32 atoms held, in a cell of 1.02 nm² by 25 Å, with a dipole correction. Its k-mesh is 2×2 shifted for structures and 3×3 shifted for energies, which are extrapolated from a Gaussian smearing of 0.2 eV. Each energy had a search for lower electronic states. rev-vdW-DF2's also tested for a magnet, and the other methods have spin only where it found one. In a bond or a structure the slab's atoms are marked (s) and the layer's (l), and z is from the slab's highest atom under the layer alone. Atoms count as bonded within 1.22 times the sum of their covalent radii plus 0.1 Å, and hollows of different stacking aren't told apart. Wavenumbers are with the slab held still, so by the reduced mass the stretch of a bond to one of its atoms is too low, by up to about half where that atom is much the lighter. The layer is held still too, so the stretch of a heavy atom's bond to one of its light atoms can be several times too low. The layer's copies are spectators, and whatever the equation names is added to them. Every structure has that same count, which stay whole on the slab but are arranged anew, and its energy is taken against the layer alone, as its own search arranged it, which needn't be the lowest way. What is added can squeeze the spectators into the rest of a small cell, which can cost more than on a wide face at this coverage. Only a metal atom that is added, bare or in a complex, may bond to spectators, and not if one of its ligands is their like. Any other bond to one counts as another species, and so as another step. Whether such a layer would form, or last at a process's temperature, isn't tested here.", "the_layer_alone_in_rev-vdW-DF2": {"copies_by_their_bonds": {"I to 3 Ru": 6}}, "known_errors": ["Against 9 binding energies of H, O and small molecules on Ru, Rh and Ir, derived from measurements, the mean absolute error was 0.33 eV (29% of the mean size) in rev-vdW-DF2, 0.49 (43%) in r²SCAN+rVV10, 0.33 (29%) in optB88-vdW and 0.29 (25%) in RPBE. In rev-vdW-DF2, all of them were too strong. RPBE's error is mostly that of NH₃ and two alkanes, which it binds too weakly or not at all. In rev-vdW-DF2, 7 differences between them of over 0.2 eV (0.61 on average) were 25% off, and 100% had the right sign. So rev-vdW-DF2 missed our pass mark (0.2 eV and 25%, with differences under 50% off and 85% right in sign). Trends between faces are barely tested. No measured case had a halogen, a precursor or a large ligand, or was on Mo or a compound.", "That check is of clean faces. Among spectators only two values were checked, water's binding among O on Ru and CO's barrier to burning among O on Rh (with 0.44 of a layer, against the measured 0.5), and the mean absolute error was 0.18 eV (20% of the mean size) in rev-vdW-DF2, 0.33 (37%) in r²SCAN+rVV10, 0.18 (21%) in optB88-vdW and 0.27 (30%) in RPBE. These are too few for a pass.", "A lower arrangement may exist. A fragment that is no step's reactant has seldom had such a start.", "Of 161 random states and tops on covered faces, a search twice as long from another seed found one lower by over 0.1 eV for 29 (18%), by 1.12 eV at most, and only a higher one for 25. It found one for 1 of the 2 that had none.", "In 14 random cases with no spin in the narrower cells, VASP's r²SCAN+rVV10 gave the saddles' heights over their two ends within 0.008 eV of this program's on average (1.0% of their mean size), and 0.04 eV at worst."], "search": "The learned potential PET-MAD relaxed 56 starts, and then 32 changes to the lowest. The starts brought the free molecule down onto the layer or into a hole in it, or took its poses from the clean face, so a lower form may lie behind a barrier. Some were set aside, as it left the surface (1 start). Another learned potential relaxed the lowest again. DFT relaxed 4 of the proposed structures.", "reaction": "H2(g) → H2*", "its_energy_eV": {"covered": {"rev-vdW-DF2": -0.5, "r²SCAN+rVV10": -0.67, "optB88-vdW": -0.43, "RPBE": -0.19, "range": "0.48 eV, 107% of their mean size (0.24 eV without RPBE)", "signs": "agree"}, "clean": {"rev-vdW-DF2": -0.52, "r²SCAN+rVV10": -0.69, "optB88-vdW": -0.44, "RPBE": -0.28}}, "rise_from_the_clean_face_eV": {"rev-vdW-DF2": 0.03, "r²SCAN+rVV10": 0.02, "optB88-vdW": 0.02, "RPBE": 0.1, "range": "0.08 eV, of values near zero (0.01 eV without RPBE)", "signs": "too near zero to tell"}, "entrance": "PET-MAD pressed the molecule through the layer onto the slab and lifted it off in several ways, and DFT relaxed only the highest point of the lowest one or two, with the height of its centre held and springs that keep its bonds from stretching far, which can raise it. A point whose layer then moved by over 0.8 Å is passed over, so the easiest way in may be lower. It lay 4.2 Å from the slab, and at -0.07 eV against the free molecule in rev-vdW-DF2. So no clear barrier over the gas was seen, but the potential may hide one further in.", "in_rev-vdW-DF2": {"bonded": "H to 1 Ru (×2)", "bonded_on_the_clean_face": "H to 1 Ru (×2)", "bonds_to_the_slab_Å": {"H1–Ru(s)": [1.77], "H2–Ru(s)": [1.77]}, "own_bonds_Å": {"H1–H2": 0.89}, "bader_charge_e": -0.03, "bader_charges_e": {"H1": -0.02, "H2": -0.01}, "work_function_eV": {"the_layer_alone": 4.43, "with_it": 4.38}, "wavenumbers_cm-1": "126 290 358 880 1630 2571", "to_the_nearest_spectators_Å": ["H2–I(l) 3.51", "H1–I(l) 3.58", "H1–I(l) 3.70"], "structure_Å": "H1 0.00 0.00 1.73; H2 -0.73 0.50 1.70; Ru(s) -0.33 0.23 0.01; I(l) -3.16 2.96 2.29; I(l) 2.48 -2.53 2.27; I(l) 3.42 1.31 2.28"}, "doubts": ["Some of these results are doubtful; see the notes after them."], "notes_on_the_results": {"doubts": ["On PET-MAD 9 of 40 starts of H2* on the clean face broke up, so it may split as it lands. Its state is only the lowest that stayed whole."]}, "run_times": ["a search for a fragment's layers with the learned potential PET-MAD (74 atoms): 681 s on 16 vCPUs (AMD EPYC).", "anneals by molecular dynamics, and relaxations with a learned potential, and not DFT (70 atoms): 118 s on one shared H100.", "relaxations with a learned potential, and not DFT, 2 runs (70 to 72 atoms): 1 to 2 s each on one shared H100.", "rev-vdW-DF2 relaxation of a slab in our DFT code, 8 runs (70 to 72 atoms): 32 to 470 s each on 16 vCPUs (AMD EPYC, Intel Xeon).", "rev-vdW-DF2 single point on a slab in our DFT code, with a search for lower electronic states, 5 runs (70 to 72 atoms): 33 to 565 s each on 16 vCPUs (AMD EPYC, Intel Xeon).", "a search for a fragment's poses with the learned potential PET-MAD (66 atoms): 158 s on 16 vCPUs (AMD EPYC).", "a search for a fragment's poses among spectators with the learned potential PET-MAD (72 atoms): 516 s on 16 vCPUs (Intel Xeon).", "r²SCAN+rVV10 single point on a slab in our DFT code, with a search for lower electronic states, 3 runs (70 to 72 atoms): 121 to 382 s each on 16 vCPUs (AMD EPYC, Intel Xeon).", "optB88-vdW single point on a slab in our DFT code, with a search for lower electronic states, 3 runs (70 to 72 atoms): 40 to 152 s each on 16 vCPUs (AMD EPYC, Intel Xeon).", "RPBE single point on a slab in our DFT code, with a search for lower electronic states, 3 runs (70 to 72 atoms): 50 to 78 s each on 16 vCPUs (AMD EPYC, Intel Xeon).", "rev-vdW-DF2 force constants of an adsorbate by finite differences in our DFT code (72 atoms): 212 s on 16 vCPUs (AMD EPYC).", "rev-vdW-DF2 relaxation with a molecule's height held in our DFT code, with the learned potential PET-MAD choosing the steps, 2 runs (72 atoms): 77 to 150 s each on 16 vCPUs (AMD EPYC, Intel Xeon)."]}